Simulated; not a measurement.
{"formula": "RhPtAg", "space_group": "P4/nmm", "property": "band gap", "method": {"name": "HSE06, without phonons or spin–orbit coupling", "program": "dft", "known_error": "In our tests HSE06 closed several narrow gaps, of up to 0.3 eV, and an optical one of 0.75 eV. A zero can also be false where the real crystal has a lower symmetry."}, "values": {"band_gap_eV": 0.0, "band_gap_with_spin_orbit_eV": null}, "structure": {"origin_choice": 2, "cell": {"a": 2.754, "c": 12.114}, "sites": [["Rh", "2c", 0.25, 0.25, 0.0742], ["Pt", "2c", 0.25, 0.25, 0.767], ["Ag", "2c", 0.25, 0.25, 0.4098]], "relaxed_in": "r²SCAN", "starting_structure": "a calculated one from the Alexandria database"}, "ground_state": {"method": "r²SCAN", "program": "dft", "energy_above_hull_meV_per_atom": 33, "band_gap_eV": 0.0, "band_gap_with_spin_orbit_eV": 0.0, "magnetic_order": "none"}, "notes_on_the_results": {"notes": ["HSE06 with spin–orbit coupling wasn't run, since so plain a metal would have no gap with it either."]}, "run_times": {"this_property": ["HSE06 single point with band energies (6 atoms, 200 k-points, bands at 9 k-points): 19 s on 16 vCPUs (AMD EPYC)."]}}